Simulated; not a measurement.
{"formula": "Cs2AlHF4", "space_group": "P4/mmm", "property": "spin–orbit splittings at the band edges", "method": {"name": "r²SCAN with spin–orbit coupling", "program": "dft", "known_error": "In our tests on 11 semiconductors with no atom heavier than tellurium, r²SCAN's split-off energies were typically 5% under the measured ones (in Carrier and Wei, arXiv:cond-mat/0403409), while its gaps are usually too narrow, and its spin splittings have had only one test against measurement (Sakano et al., arXiv:1205.3005)."}, "notes": ["The bands, and so the gap, were made self-consistent with spin–orbit coupling, with no atom moved.", "The crystal has an inversion, which with time reversal keeps every level twofold, so no band's spins are split.", "The remaining notes are on the crystal's structure and ground state.", "The gap of a halide in r²SCAN is typically 25 to 35% too narrow, by our tests."], "structure": {"cell": {"a": 6.618, "c": 3.783}, "sites": [["Cs", "2e", 0, 0.5, 0.5], ["Al", "1a", 0, 0, 0], ["H", "1b", 0, 0, 0.5], ["F", "4j", 0.1917, 0.1917, 0]], "relaxed_in": "r²SCAN", "starting_structure": "a calculated one, made by putting other elements into a structure from the Materials Project or the Crystallography Open Database and relaxing it with the learned potential PET-OMat"}, "values": {"r²SCAN_gap_without_the_coupling_eV": 4.91, "r²SCAN_gap_with_the_coupling_eV": 4.91, "valence_top_at": "A", "conduction_bottom_at": "Γ", "valence_spin_splitting_meV": 0, "valence_spin_splitting_coefficient_α_eV_Å": 0, "conduction_spin_splitting_meV": 0, "conduction_spin_splitting_coefficient_α_eV_Å": 0}, "ground_state": {"method": "r²SCAN", "program": "dft", "energy_above_hull_meV_per_atom": 34, "magnetic_order": "none"}, "notes_on_the_results": {"notes": ["Without the coupling, neither edge is a threefold level that lies clear of the other bands, so no split-off energy is given."]}, "run_times": {"this_property": ["r²SCAN+SOC single point with band energies (8 atoms, 54 k-points, with a search for the band edges over many further k-points): 6 s on 16 vCPUs (Intel Xeon)."]}}